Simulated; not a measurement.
{"property": "XPS core-level shifts at a defect", "host": "4H-SiC", "formula": "SiC", "space_group": "P6_3mc", "defect": "B on a site of Si next to Sc on a site of Si", "symbol": "B_Si–Sc_Si(0)", "charge": 0, "series": ["Core-level shifts of Sc in 4H-SiC", "Core-level shifts of B in 4H-SiC", "Core-level shifts of the host's atoms around a guest on a site of Si next to Sc on a site of Si in 4H-SiC"], "method": "Every value is calculated by DFT, and not measured, in the plane-wave PAW program VASP 6.6.1. The cell has 160 sites, on a lattice from r²SCAN in our DFT code, with one mean-value k-point, a cutoff of 410 eV and the PAW files B_GW, C, Sc_sv and Si_GW. The start is the lowest state of this charge in an earlier search of many sites, shapes and spins, in r²SCAN and HSE06. Its relaxation is in the meta-GGA r²SCAN, as a closed shell. That state's bonds, charges and core levels are used to choose at most three atoms, within 5.5 Å of the defect. On that structure, r²SCAN, the screened hybrid HSE06 and the GGA PBEsol give each one's binding energy as the difference of two total energies (ΔSCF), without and with a whole core hole. Its electron leaves the cell, the valence electrons relax, and the atoms and the other core electrons are held. The hole has no spin, and there is no spin–orbit coupling. Such an energy holds a constant of the PAW file, so only its shift is given, from a reference in the same supercell. Our own code aligns each cell with the perfect one by its far atoms' core levels, and takes out the potential of a charged defect's images, as Kumagai and Oba's point charges (Phys. Rev. B 89, 195205) in the crystal's calculated static permittivity. Bader charges are from critic2, with the smooth valence density summed in the whole density's basins, so they can differ from all-electron ones. The warm-ups start from neutral atoms' density, which in a charged cell draws a harmless warning from VASP's mixer (BRMIX).", "definitions": "A positive shift is to a higher binding energy. It's that between two peaks of one sample, with one Fermi level, in the limit of few defects. A defect that moves the Fermi level also moves all the peaks together, which isn't counted. A charged defect's own potential is counted, with no screening by free carriers or by a nearby defect of the other sign. The initial-state part is from the Kohn–Sham core level in the ground state, and the screening part is the rest, which is negative where the electrons screen the hole better than at the reference. The final state is the one that an SCF with a closed shell reached, and there are no satellites, widths or intensities. Few atoms lie beside a dilute defect, so a shift doesn't show that its peak could be seen. A small v is a vacancy.", "lab_check": "This method missed its lab check, whose mark was a mean miss of 25%. On 36 shifts of a host's atom with one or two known bonds changed, r²SCAN's mean miss was 0.63 eV, or 56% of the measured shifts' mean size (59% in HSE06 and 52% in PBEsol). Of the 34 that were measured at 0.3 eV or more, it gave 33 the right sign and 1 almost no shift, but it gave the smaller shift of Si–H in silicon the wrong sign. All are lines of O, C, Si, Ge or As, so no metal's line was checked, and none was measured at a lone defect in a bulk crystal. They are of the same bond at a surface, at an interface or in a film, where its strain, screening and charge differ. Our shift was too large in 13 of the 14 where our defect was charged (mostly O–H), and too small in 15 of the 22 where it was neutral. On 6 shifts between two forms of a guest, mostly in heavily doped or implanted samples, r²SCAN's mean miss was 2.55 eV (89%), with every sign right. Most of that miss is from two shifts in SiO₂ between forms of opposite charge, which it made about 2.5 times too large.", "known_error": "In our tests in r²SCAN, a cell about twice as large moved 35 shifts at 16 charged defects by a mean 0.02 eV (1.5% of their mean size) and at most 0.08, and 12 shifts at 6 neutral ones by a mean 0.04 eV (6%) and at most 0.15, at a deep defect in silicon. A cutoff of 600 eV with harder PAW files for the light elements moved 20 shifts by a mean 0.01 eV (0.7%). Like atoms' core levels in the perfect cells differ by up to 0.04 eV, and mostly by under 0.01, so a shift of under 0.1 eV means little. Searching 61 defects again, with three times the random moves, found a lower state at 7 of their 183 stable charges (4%).", "notes": ["In our test on one pair of gas molecules, the frozen core of this PAW file for B made the B 1s shift 7% larger than all-electron ΔSCF's in PySCF."], "lines": [{"line": "Sc 2p", "atom": "Sc1", "which": "the defect's own Sc", "neighbours_in_r²SCAN": "5 C at 2.11 to 2.90 Å", "Bader_charge_in_r²SCAN_e": 1.73, "against": "the line of Sc_Si(-1) in the same crystal", "shift_eV": {"r²SCAN": 1.36, "HSE06": 1.37, "PBEsol": 1.28}, "agreement_between_methods": "The three methods agree on the sign. They span 0.09 eV, or 7% of their mean size.", "parts_in_r²SCAN_eV": {"initial_state": 1.51, "screening": -0.15}, "alignment_and_images_included_in_r²SCAN_eV": 0.25, "reference_sites_in_r²SCAN": [{"neighbours": "4 C at 2.11 to 2.14 Å", "Bader_charge_e": 1.7}]}, {"line": "B 1s", "atom": "B2", "which": "the defect's own B", "neighbours_in_r²SCAN": "4 C at 1.61 to 1.84 Å", "Bader_charge_in_r²SCAN_e": 1.76, "against": "the line of B_Si(-1) in the same crystal", "shift_eV": {"r²SCAN": 0.75, "HSE06": 0.81, "PBEsol": 0.69}, "agreement_between_methods": "The three methods agree on the sign. They span 0.12 eV, or 16% of their mean size.", "parts_in_r²SCAN_eV": {"initial_state": 0.64, "screening": 0.11}, "alignment_and_images_included_in_r²SCAN_eV": 0.33, "reference_sites_in_r²SCAN": [{"neighbours": "4 C at 1.77 to 1.78 Å", "Bader_charge_e": 1.7}]}, {"line": "C 1s", "atom": "C3", "which": "the C whose bonds the defect changes most, or one of several such, which is on or near a site of its own, 1.6 Å from the nearest part of the defect", "neighbours_in_r²SCAN": "1 B at 1.61 Å, 1 C at 1.84 Å, 2 Si at 1.99 to 2.00 Å and 1 Sc at 2.34 Å", "Bader_charge_in_r²SCAN_e": -1.97, "against": "the line of C on the same kind of site in the perfect crystal", "shift_eV": {"r²SCAN": 1.28, "HSE06": 1.41, "PBEsol": 1.22}, "shift_from_the_mean_line_of_all_its_sites_eV": {"r²SCAN": 1.25, "HSE06": 1.38, "PBEsol": 1.2}, "agreement_between_methods": "The three methods agree on the sign. They span 0.19 eV, or 15% of their mean size.", "parts_in_r²SCAN_eV": {"initial_state": 1.75, "screening": -0.47}, "alignment_and_images_included_in_r²SCAN_eV": -0.08, "reference_sites_in_r²SCAN": [{"is_this_atom's": true, "share": 0.5, "neighbours": "4 Si at 1.88 to 1.90 Å", "Bader_charge_e": -2.73, "shift_from_the_mean_eV": -0.03}, {"share": 0.5, "neighbours": "4 Si at 1.89 Å", "Bader_charge_e": -2.73, "shift_from_the_mean_eV": 0.03}]}], "structure_in_r²SCAN": {"shape": "One Sc lies 0.33 Å from a 4-fold site of Si, with 5 C at 2.11 to 2.90 Å. One B lies on a 4-fold site of Si, with 4 C at 1.61 to 1.84 Å. Those two atoms are 2.81 Å apart. The site of Si that holds Sc is of kind 1 of 2, which has 4 C at 1.88 to 1.89 Å in the perfect crystal. The site of Si that holds B is of kind 1 of 2, which has 4 C at 1.88 to 1.89 Å in the perfect crystal.", "largest_force_eV_per_Å": 0.02, "triplet_above_the_closed_shell_at_this_structure_and_k_point_eV": 2.14, "nearest_and_most_shifted_atoms": {"columns": "atom, x, y and z (Å from the defect's middle), Bader charge (e), and initial-state shift (eV; B 1s, C 1s, Sc 2p and Si 2p) from its own site in the perfect crystal, or for one of the defect's own atoms from its reference", "rows": ["Sc1 0.827 1.130 -0.149 +1.73 +1.51", "B2 -0.826 -1.129 0.149 +1.76 +0.64", "C3 0.558 -1.135 -0.682 -1.97 +1.75", "C4 -2.138 -0.386 -0.563 -2.60 +0.09", "C5 -0.699 -1.225 1.812 -2.60 -0.01", "C6 -0.380 -2.713 -0.683 -1.90 +1.80", "C7 -0.798 2.371 -0.654 -2.59 -0.83", "C8 2.529 2.363 -0.655 -2.63 -0.88", "C9 0.870 1.405 1.998 -2.61 -0.81", "C10 0.865 1.354 -3.040 -2.68 +0.57", "Si11 -3.726 -1.218 0.021 +2.73 -0.05", "Si12 -2.199 -2.103 2.522 +2.73 -0.09", "Si13 -0.670 0.533 2.534 +2.72 -0.23", "Si14 -2.227 1.425 0.018 +2.73 -0.20", "Si15 0.810 -0.516 -2.563 +2.64 +0.28", "Si16 2.390 -1.406 0.034 +2.65 +0.26", "Si17 -2.205 -3.845 0.039 +2.56 +0.89", "C18 -2.166 -5.619 -0.616 -2.68 +0.44"]}, "references": {"B_Si(-1)": "One B lies on a 4-fold site of Si, with 4 C at 1.77 to 1.78 Å. The site of Si that holds B is of kind 2 of 2, which has 4 C at 1.89 to 1.90 Å in the perfect crystal.", "Sc_Si(-1)": "One Sc lies on a 4-fold site of Si, with 4 C at 2.11 to 2.14 Å. The site of Si that holds Sc is of kind 1 of 2, which has 4 C at 1.88 to 1.89 Å in the perfect crystal."}, "primitive_cell_Å": ["3.0779 0.0000 0.0000", "-1.5390 2.6655 0.0000", "0.0000 0.0000 10.0772"], "supercell_matrix": [[0, 4, 0], [2, -1, -1], [-5, -2, 0]], "nearest_image_Å": 12.3}, "run_times": ["r²SCAN relaxation in VASP, with core levels and a triplet's single point, 3 runs (160 atoms): 277 to 844 s each on 16 vCPUs (AMD EPYC).", "r²SCAN relaxation of the perfect cell in VASP, with core levels and Bader charges (160 atoms): 369 s on 16 vCPUs (AMD EPYC).", "r²SCAN single point in VASP, and its Bader charges in critic2, 4 runs (160 atoms): 143 to 231 s each on 16 vCPUs (AMD EPYC).", "r²SCAN single points without a core hole and with each, in VASP, from a semilocal warm-up, 4 runs (160 atoms): 444 to 1,123 s each on 16 vCPUs (AMD EPYC, Intel Xeon).", "HSE06 single point without a core hole, in VASP, from a semilocal warm-up, 4 runs (160 atoms): 400 to 651 s each on 16 vCPUs (AMD EPYC, Intel Xeon).", "HSE06 single point with a core hole, in VASP, from a semilocal warm-up, 7 runs (160 atoms): 384 to 1,059 s each on 16 vCPUs (AMD EPYC, Intel Xeon).", "PBEsol single points without a core hole and with each, in VASP, from a semilocal warm-up, 4 runs (160 atoms): 192 to 373 s each on 16 vCPUs (AMD EPYC).", "PBEsol single point without a core hole, in VASP, from a semilocal warm-up (160 atoms): 72 s on 16 vCPUs (AMD EPYC)."]}